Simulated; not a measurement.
{"fragment": "Me-amd", "formula": "C4H9N2", "abbreviations": {"Me-amd": "N,N'-dimethylacetamidinate, C4H9N2"}, "face": "CoSi(100)", "about": "Part of a network of reactions for the thermal atomic layer deposition of CoSi on itself. The slab was cut from the crystal at rev-vdW-DF2's lattice (a = 4.419 Å), and is 7.5 Å thick, with its lowest 50% of atoms held and Co and Si outermost. In rev-vdW-DF2 it had the lowest surface energy, by only 1 to 3%, of 29 endings of 6 low-index faces that aren't polar, each in its smallest cell, at chemical potentials midway between those of the film's equilibria with its two neighbouring solids. In rev-vdW-DF2's tests of this slab with Cl, CO and an adatom, a finer k-mesh than the energies' moved an energy of adsorption by up to 0.008 eV (0.5%), a wider cell (where the site was the same) by 0.005 eV (0.3%), and more held layers by 0.01 eV (0.7%), where the percentages are of those energies' mean size. The clean slab has no moment in rev-vdW-DF2, but r²SCAN+rVV10 has a magnetic state that is 20 meV an atom lower, which isn't used.", "method": "Plane-wave PAW DFT. rev-vdW-DF2 made the structures and vibrations, from starts that learned potentials proposed, and r²SCAN+rVV10, optB88-vdW and RPBE are single points on those structures. optB88-vdW is close kin to rev-vdW-DF2, so their agreement shows little, and RPBE has no dispersion, so it binds large fragments too weakly. A star marks what is adsorbed. Each fragment is alone in its cell on a clean face, where a film that grows is crowded and rough. Energies are electronic, with no zero-point energy unless they say so. The slab is Co48Si48, with its lowest 48 atoms held, in a cell of 1.17 nm² by 25 Å, with a dipole correction. Its k-mesh is 2×2 shifted for structures and 3×3 for energies, which are extrapolated from a Gaussian smearing of 0.2 eV. Each energy had a search for lower electronic states. rev-vdW-DF2's also tested for a magnet, and the other methods have spin only where it found one. Free molecules and solids were relaxed in rev-vdW-DF2 too, in cells and meshes of their own, and each method has one cutoff for them and the slab. Atoms count as bonded within 1.22 times the sum of their covalent radii plus 0.1 Å, and hollows of different stacking aren't told apart. Wavenumbers are with the slab held still, so by the reduced mass the stretch of a bond to one of its atoms is too low, by up to about half where that atom is much the lighter.", "search": "The learned potential PET-MAD relaxed 112 starts, which were made by docking it at random sites. It then tried 96 changes to the lowest. Another learned potential relaxed 144 more starts. DFT relaxed 3 of the proposed structures.", "known_errors": ["Against 9 binding energies of H, O and small molecules on Ru, Rh and Ir, derived from measurements, the mean absolute error was 0.33 eV (29% of the mean size) in rev-vdW-DF2, 0.49 (43%) in r²SCAN+rVV10, 0.33 (29%) in optB88-vdW and 0.29 (25%) in RPBE. In rev-vdW-DF2, all of them were too strong. RPBE's error is mostly that of NH₃ and two alkanes, which it binds too weakly or not at all. In rev-vdW-DF2, 7 differences between them of over 0.2 eV (0.61 on average) were 25% off, and 100% had the right sign. So rev-vdW-DF2 missed our pass mark (0.2 eV and 25%, with differences under 50% off and 85% right in sign). Trends between faces are barely tested. No measured case had a halogen, a precursor or a large ligand, or was on Mo or a compound.", "A random 75 early fragments were searched again, about three times as hard and from another seed. In rev-vdW-DF2 that found a state over 0.1 eV lower (3% of a mean formation energy) in 6 of them, by at most 0.8 eV. The larger ones among them had had about 50 to 65 starts on PET-MAD, where later ones have 112."], "formation_energy_eV": {"reaction": "4 CH4(g) + 2 NH3(g) → Me-amd* + 6.5 H2(g)", "rev-vdW-DF2": 2.4, "r²SCAN+rVV10": 2.8, "optB88-vdW": 2.27, "RPBE": 4.35, "range": "2.08 eV, 70% of their mean size (0.53 eV without RPBE)", "signs": "agree"}, "in_rev-vdW-DF2": {"bonded": "N to 1 Co; N to 1 Si", "bonds_to_the_slab_Å": {"N5–Co(s)": [1.92], "N11–Si(s)": [1.83]}, "own_bonds_Å": {"C1–N5": 1.47, "N5–C6": 1.32, "C6–C7": 1.51, "C6–N11": 1.36, "N11–C12": 1.46}, "bader_charge_e": -0.65, "bader_charges_e": {"C1": 0.32, "N5": -1.09, "C6": 1.01, "C7": 0.02, "N11": -1.39, "C12": 0.33}, "work_function_eV": {"clean": 4.79, "with_it": 3.71}, "d_band_centre_of_the_bonded_atoms_when_clean_eV": -1.05, "largest_move_of_a_slab_atom_Å": 0.15, "poses_and_their_eV_above_it_on_the_structures_mesh": [["N to 1 Co; N to 1 Si", 0.0], ["N to 1 Si; N to 1 Co", 0.09]], "structure_Å": "C1 0.00 0.00 2.72; H2 0.78 -0.41 2.07; H3 -0.11 -0.66 3.59; H4 0.34 0.99 3.07; N5 -1.25 0.10 1.96; C6 -2.33 0.48 2.62; C7 -2.28 0.74 4.10; H8 -1.42 1.37 4.35; H9 -2.16 -0.20 4.66; H10 -3.18 1.24 4.47; N11 -3.50 0.66 1.94; C12 -4.76 0.82 2.67; H13 -5.58 0.68 1.96; H14 -4.86 0.04 3.45; H15 -4.86 1.81 3.13; Co(s) -1.21 -0.23 0.07; Si(s) -3.37 0.79 0.12"}, "run_times": ["a search for a fragment's poses with the learned potential PET-MAD (111 atoms): 1,169 s on 16 vCPUs (AMD EPYC).", "relaxations with a learned potential, and not DFT (111 atoms): 29 s on one shared H100.", "rev-vdW-DF2 relaxation of a slab, 4 runs (96 to 111 atoms): 26 to 416 s each on 16 vCPUs (AMD EPYC, Intel Xeon).", "rev-vdW-DF2 single point on a slab, with a search for lower electronic states, 3 runs (96 to 111 atoms): 18 to 1,846 s each on 16 vCPUs (AMD EPYC, Intel Xeon).", "r²SCAN+rVV10 single point on a slab, with a search for lower electronic states, 2 runs (96 to 111 atoms): 170 to 173 s each on 16 vCPUs (AMD EPYC).", "optB88-vdW single point on a slab, with a search for lower electronic states, 2 runs (96 to 111 atoms): 42 to 63 s each on 16 vCPUs (AMD EPYC).", "RPBE single point on a slab, with a search for lower electronic states, 2 runs (96 to 111 atoms): 36 to 85 s each on 16 vCPUs (AMD EPYC, Intel Xeon).", "rev-vdW-DF2 force constants of an adsorbate by finite differences in the DFT code, 3 runs (111 atoms): 434 to 562 s each on 16 vCPUs (AMD EPYC, Intel Xeon)."]}